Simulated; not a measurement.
{"formula": "Ra2GaGeN", "space_group": "P2_1/m", "property": "relaxed structure and formation energy", "method": {"name": "r²SCAN+rVV10", "program": "dft", "known_error": "On compounds with a large volume per atom in our tests, it missed measured formation enthalpies by 0.06 eV per atom and volumes by 1.7% on average."}, "notes": ["A learned potential took the relaxation's first steps, and DFT finished it. No distortion of lower symmetry was looked for, except any that an order of spins or orbitals brings, so the crystal may be unstable against one.", "The values with spin–orbit coupling rest on a further run, with no atom moved. All the others leave it out.", "The hull is built from a list of measured and predicted phases of these elements, in the same method. Most of those were relaxed by a learned potential and then loosely by DFT, which in a few left the potential's cell as it was.", "A label such as Ra1 counts that element's sites, in the structure's order.", "The formation energy is relative to bcc Ra, α-Ga, diamond Ge and N₂ molecules.", "Our list of phases has no other structure of this formula, so none was compared.", "Nearly all the compounds of Ra from which the hull is built are copies of like elements' compounds, so a missing competing phase is likelier than usual.", "Radium has no stable isotope, so this crystal is radioactive."], "caution": "Some of these results are doubtful; see the notes after them.", "structure": {"cell": {"a": 7.432, "b": 4.248, "c": 9.569, "beta": 109.08}, "sites": [["Ra", "2e", 0.1875, 0.25, 0.3833], ["Ra", "2e", 0.2052, 0.25, 0.9602], ["Ga", "2e", 0.5402, 0.25, 0.7536], ["Ge", "2e", 0.652, 0.25, 0.2965], ["N", "2e", 0.8086, 0.25, 0.8279]], "relaxed_in": "r²SCAN+rVV10", "before_relaxation": {"source": "a calculated one, made by putting other elements into a structure from the Materials Project or the Crystallography Open Database, with its cell estimated from like compounds, by learned potentials and a fit to DFT's volumes", "space_group": "P2_1/m", "cell": {"a": 7.507, "b": 4.253, "c": 9.856, "beta": 109.22}, "sites": [["Ra", "2e", 0.1949, 0.25, 0.3803], ["Ra", "2e", 0.2085, 0.25, 0.9661], ["Ga", "2e", 0.5388, 0.25, 0.7562], ["Ge", "2e", 0.6542, 0.25, 0.2951], ["N", "2e", 0.8057, 0.25, 0.8276]]}}, "values": {"formation_energy_eV_per_atom": -0.641, "energy_above_hull_meV_per_atom": 0, "cohesive_energy_eV_per_atom": 3.69, "band_gap_eV": 0.2, "gap_is_direct": false, "least_direct_gap_eV": 0.46, "density_g_per_cm3": 7.08, "volume_Å3_per_atom": 28.55, "magnetic_order": "none", "formation_energy_with_spin_orbit_eV_per_atom": -0.646, "band_gap_with_spin_orbit_eV": 0.21, "least_direct_gap_with_spin_orbit_eV": 0.45, "dimensions_of_bonding": 3, "is_polar": false, "nearest_neighbours_Å": {"Ga–N": 1.89, "Ga–Ge": 2.52, "Ra–N": 2.8}, "neighbours": {"Ra1": "2 N at 2.94 Å (93° apart), 3 Ga (2 at 3.47 and 1 at 3.65 Å) and 4 Ge (2 at 3.60, 1 at 3.79 and 1 at 3.81 Å)", "Ra2": "3 N (1 at 2.80 and 2 at 2.96 Å), 3 Ga (2 at 3.49 and 1 at 3.65 Å) and 2 Ge at 3.66 Å [1 more Ge at 3.79 Å]", "Ga": "1 N at 1.89 Å, 2 Ge at 2.52 Å and 6 Ra (2 at 3.47, 2 at 3.49 and 2 at 3.65 Å)", "Ge": "2 Ga at 2.52 Å (115° apart) and 7 Ra at 3.60 to 3.81 Å", "N": "1 Ga at 1.89 Å and 5 Ra (1 at 2.80, 2 at 2.94 and 2 at 2.96 Å) [NGaRa₅ octahedron, angles 88 to 94°]"}, "shortest_distances_of_other_pairs_Å": {"Ra–Ra": 3.99}, "lowest_mixture_of_other_formulas": [{"formula": "Ra3Ga2Ge2", "space_group": "Immm", "share_of_atoms": 0.467, "formation_energy_eV_per_atom": -0.553, "structure_is_by_analogy": true}, {"formula": "Ra3Ga2N4", "space_group": "Pnna", "share_of_atoms": 0.3, "formation_energy_eV_per_atom": -0.642, "structure_is_by_analogy": true}, {"formula": "Ra3Ge2N2", "space_group": "P2_1/m", "share_of_atoms": 0.233, "formation_energy_eV_per_atom": -0.64, "structure_is_by_analogy": true}], "energy_above_that_mixture_meV_per_atom": -41}, "notes_on_the_results": {"notes": ["With a gap as narrow as this crystal's, r²SCAN+rVV10 can put the wrong valley lowest, as it does in Ge.", "Through its 2 N, Ra1 shares an edge with 1 Ra, and corners with 6 Ra (Ra–N–Ra 93 to 179°). Through its 3 N, Ra2 shares edges with 3 Ra, and corners with 6 Ra (Ra–N–Ra 92 to 179°). That count leaves out Ga and Ge.", "The relaxed crystal is itself among the listed phases, one built by analogy with a form of Ba₂GaGeN.", "No moments survive from a start with parallel spins.", "The band gap is indirect, from the zone-boundary point k = (0.5, 0, 0) to a point near k = (0.5, 0.46, −0.5). The least direct gap lies at a point near k = (0.47, 0.42, −0.39). Here k is in the reciprocal axes of the conventional cell.", "In r²SCAN+rVV10, a gap as narrow as this crystal's is often half the real one, or less."]}, "run_times": {"relaxation_and_ground_state": ["The learned potential PET-MAD, first guess at the structure, which DFT may not use (10 atoms): 13 s on 4 vCPUs (AMD EPYC).", "r²SCAN+rVV10 single point, 4 runs (10 atoms): from 21 s (48 k-points, light settings) to 97 s (36 k-points, spin-polarised) on 4 vCPUs (Intel Xeon), summing to 4.1 min.", "r²SCAN+rVV10 single point (10 atoms, 140 k-points): 23 s on 16 vCPUs (Intel Xeon).", "r²SCAN+rVV10 relaxation (10 atoms, 60 k-points, 8 steps): 2.7 min on 16 vCPUs (Intel Xeon).", "r²SCAN+rVV10 single point with band energies, 3 runs (10 atoms, 90 k-points): from 17 s (bands at 41 k-points) to 42 s (bands at 19 k-points) on 16 vCPUs (Intel Xeon), summing to 84 s.", "r²SCAN+rVV10+SOC single point with band energies (10 atoms, 48 k-points, bands at 15 k-points): 1.8 min on 16 vCPUs (Intel Xeon).", "Together these used 2.0 vCPU-hours."]}}